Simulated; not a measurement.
{"material": "amorphous Mg₀.₉Nb₀.₁O₁.₁₅ on Si₃Ge", "family": "amorphous insulators on silicon, germanium and other cubic channels", "design": {"channel": "Si3Ge", "host": "Mg", "guest": "Nb", "share": 0.1, "nitrogen": 0}, "what": "one cell of amorphous Mg₀.₉Nb₀.₁O₁.₁₅", "formula": "Mg52Nb6O67", "method": "Quenched from the melt with the learned potential PET-MAD, which also gave the vibrations, and relaxed with its cell in r²SCAN (our DFT code). The gap with vibrations is from one snapshot, so its difference from the gap at rest is noisy. A gap is at Γ. It passes over one filled level for every 20 anions, and up to as many empty ones that are spread over fewer than ten atoms. The optical permittivity is from r²SCAN in VASP.", "check_against_measurements": {"summary": "This method failed its check, against internal photoemission from one group on 12 channels and photoemission from seven groups on silicon. Between channels, a change in the insulator's conduction edge over the channel's valence edge was 0.68 eV off (root mean square), where 0.5 was allowed and predicting no change gives 0.70. A change of insulator was 0.69 eV off for electrons, against 0.64, and 0.87 for holes, against 0.92. Without silica, both were about twice as far off as predicting no change. Against internal photoemission, the conduction edges of insulators other than silica lay 0.5 eV too low on silicon, on average, and 0.5 eV too high on germanium. Barriers for holes were 0.7 eV too high on average, and Al₂O₃'s and HfO₂'s on silicon 0.9 to 2.3 eV too high. Nine of the alloy channels weren't compared, SiGe among them. The channel's gap, which the barrier for electrons subtracts, is unchecked, as are the density, the permittivity and the bonds.", "properties": {}}, "caveats": ["By our own rule, a cell is partly crystallised if its cations' strongest Bragg peak is over half a perfect crystal's. Glassy ones have 0.15 to 0.4 of it, and some lie between.", "The hybrid's gaps of these glasses can miss those of real films by about 2 eV either way. Silica's is 9.9 eV against a measured 8.9 (Afanas'ev and Stesmans, 2000)."], "quench_ps": 13.8, "partly_crystallised": false, "density_g_cm3": 3.245, "optical_permittivity_zz": 3.119, "gap_ev": {"r2scan": 3.677, "hse06": 4.651, "dielectric_dependent_pbe0": 6.048, "dielectric_dependent_pbe0_with_vibrations": 5.671}, "cations": {"Mg": {"anions_around": 4.558, "median_bond_angstrom": 2.019}, "Nb": {"anions_around": 5.167, "median_bond_angstrom": 1.934}}, "largest_force_left_ev_angstrom": 0.052, "structure_from_learned_potential": {"lattice_angstrom": [[11.393, 0.0, 0.0], [0.0, 11.393, 0.0], [0.0, 0.0, 11.393]], "sites_fractional": [["Mg", 0.2165, 0.2898, 0.7295], ["O", 0.3806, 0.69, 0.2198], ["Mg", 0.8071, 0.6054, 0.2394], ["O", 0.8077, 0.432, 0.8761], ["Mg", 0.6827, 0.375, 0.2499], ["O", 0.1507, 0.6072, 0.8239], ["O", 0.7739, 0.4923, 0.1026], ["Mg", 0.4263, 0.917, 0.4708], ["Mg", 0.0139, 0.1525, 0.0314], ["O", 0.6505, 0.6405, 0.9611], ["O", 0.5476, 0.1754, 0.6476], ["O", 0.5369, 0.8597, 0.356], ["Mg", 0.3421, 0.6513, 0.4621], ["Mg", 0.7542, 0.7938, 0.7661], ["O", 0.7373, 0.9321, 0.0404], ["Mg", 0.4961, 0.1934, 0.3074], ["O", 0.4846, 0.8582, 0.0693], ["Mg", 0.4076, 0.1703, 0.5495], ["O", 0.3646, 0.7775, 0.8628], ["Mg", 0.5826, 0.554, 0.818], ["O", 0.2853, 0.9621, 0.2249], ["O", 0.4571, 0.9419, 0.6356], ["O", 0.7604, 0.0101, 0.2743], ["Mg", 0.6978, 0.8975, 0.3894], ["O", 0.8379, 0.6453, 0.803], ["O", 0.8564, 0.7863, 0.3845], ["Mg", 0.0906, 0.4978, 0.6183], ["Nb", 0.8951, 0.7139, 0.532], ["O", 0.4401, 0.3367, 0.5027], ["O", 0.1943, 0.3855, 0.8895], ["O", 0.8549, 0.8346, 0.6283], ["Mg", 0.3341, 0.5238, 0.1969], ["Mg", 0.9031, 0.2369, 0.6541], ["O", 0.0211, 0.4606, 0.4551], ["O", 0.1626, 0.1976, 0.4181], ["O", 0.8775, 0.7359, 0.0442], ["Mg", 0.1631, 0.8147, 0.5693], ["Mg", 0.6196, 0.0242, 0.6386], ["O", 0.9883, 0.3851, 0.7072], ["O", 0.3374, 0.5538, 0.0089], ["Mg", 0.4636, 0.4514, 0.3789], ["O", 0.4156, 0.0769, 0.4069], ["Mg", 0.5036, 0.8369, 0.7639], ["Mg", 0.2587, 0.348, 0.4417], ["O", 0.5939, 0.1276, 0.9272], ["Nb", 0.2942, 0.6524, 0.778], ["Mg", 0.2676, 0.803, 0.2837], ["O", 0.1705, 0.4558, 0.1564], ["Mg", 0.164, 0.5362, 0.992], ["O", 0.6029, 0.4568, 0.6689], ["Mg", 0.4624, 0.9472, 0.2244], ["O", 0.9716, 0.5823, 0.2271], ["Mg", 0.602, 0.5164, 0.0722], ["Mg", 0.2712, 0.113, 0.312], ["Nb", 0.8832, 0.3792, 0.423], ["O", 0.3694, 0.0234, 0.8692], ["O", 0.2836, 0.5123, 0.3723], ["O", 0.0791, 0.0015, 0.9584], ["O", 0.2625, 0.1415, 0.6433], ["O", 0.5085, 0.6064, 0.4479], ["O", 0.3635, 0.2773, 0.036], ["Mg", 0.0168, 0.8625, 0.3416], ["Mg", 0.8105, 0.865, 0.1906], ["O", 0.5288, 0.4761, 0.2214], ["O", 0.6007, 0.7044, 0.7187], ["O", 0.4059, 0.5307, 0.787], ["Mg", 0.7044, 0.0882, 0.1309], ["Mg", 0.5388, 0.6951, 0.296], ["O", 0.9839, 0.8999, 0.1743], ["O", 0.6907, 0.7315, 0.2129], ["O", 0.189, 0.7945, 0.0493], ["Mg", 0.0264, 0.1917, 0.3159], ["Mg", 0.2276, 0.8969, 0.9064], ["O", 0.3853, 0.3029, 0.7864], ["Mg", 0.6394, 0.7882, 0.0531], ["Mg", 0.756, 0.1319, 0.3956], ["Mg", 0.1121, 0.5605, 0.3236], ["O", 0.925, 0.3229, 0.2685], ["O", 0.6446, 0.9333, 0.7926], ["O", 0.8724, 0.9298, 0.8399], ["O", 0.6878, 0.2641, 0.1237], ["Mg", 0.8991, 0.9965, 0.5654], ["O", 0.0505, 0.9393, 0.489], ["O", 0.7784, 0.1438, 0.7481], ["Mg", 0.4809, 0.011, 0.9983], ["Mg", 0.8042, 0.3176, 0.0112], ["O", 0.8404, 0.1274, 0.9948], ["Mg", 0.62, 0.3105, 0.5604], ["Mg", 0.1227, 0.0962, 0.548], ["O", 0.9094, 0.1948, 0.4524], ["O", 0.5358, 0.4116, 0.9518], ["Nb", 0.7497, 0.0502, 0.8743], ["Mg", 0.2306, 0.2898, 0.1511], ["O", 0.9943, 0.5432, 0.9856], ["O", 0.7956, 0.3482, 0.5697], ["O", 0.6426, 0.2606, 0.3794], ["O", 0.174, 0.8935, 0.7342], ["O", 0.5198, 0.0965, 0.1556], ["O", 0.2379, 0.4111, 0.6116], ["O", 0.293, 0.8173, 0.4521], ["O", 0.3438, 0.279, 0.2817], ["Mg", 0.5374, 0.2476, 0.051], ["Mg", 0.0317, 0.9832, 0.7881], ["Mg", 0.3112, 0.9954, 0.7114], ["O", 0.2825, 0.6745, 0.6217], ["Mg", 0.4757, 0.1585, 0.8019], ["O", 0.9786, 0.3135, 0.0171], ["Nb", 0.3661, 0.3977, 0.926], ["O", 0.0487, 0.6722, 0.5666], ["O", 0.0004, 0.0979, 0.6682], ["O", 0.1215, 0.1473, 0.1727], ["O", 0.1182, 0.734, 0.3007], ["O", 0.7925, 0.5966, 0.5689], ["Mg", 0.8049, 0.4683, 0.7031], ["Mg", 0.9234, 0.9028, 0.0009], ["O", 0.733, 0.0086, 0.5149], ["Mg", 0.6146, 0.6047, 0.5795], ["Mg", 0.4168, 0.417, 0.6527], ["Mg", 0.359, 0.7386, 0.0526], ["Mg", 0.9879, 0.4353, 0.1412], ["Mg", 0.0399, 0.722, 0.1413], ["Mg", 0.144, 0.9664, 0.1253], ["Mg", 0.0034, 0.4027, 0.8749], ["Nb", 0.8349, 0.5932, 0.9576], ["O", 0.7704, 0.4804, 0.3579]]}, "structure_after_r2scan": {"lattice_angstrom": [[11.229, -0.025, -0.03], [-0.025, 11.301, -0.085], [-0.03, -0.085, 11.667]], "sites_fractional": [["Mg", 0.2044, 0.3016, 0.7238], ["O", 0.3834, 0.6902, 0.2156], ["Mg", 0.8038, 0.6008, 0.2368], ["O", 0.8206, 0.4254, 0.8693], ["Mg", 0.6842, 0.3728, 0.25], ["O", 0.1494, 0.6101, 0.8232], ["O", 0.7729, 0.4919, 0.0935], ["Mg", 0.424, 0.9181, 0.4686], ["Mg", 0.0177, 0.1501, 0.0344], ["O", 0.6421, 0.6376, 0.9643], ["O", 0.5543, 0.1803, 0.649], ["O", 0.5353, 0.8587, 0.3549], ["Mg", 0.3403, 0.6468, 0.4686], ["Mg", 0.7503, 0.7996, 0.7649], ["O", 0.7328, 0.9291, 0.0418], ["Mg", 0.4979, 0.1914, 0.3101], ["O", 0.4803, 0.8591, 0.0668], ["Mg", 0.4089, 0.1696, 0.5526], ["O", 0.3602, 0.7739, 0.864], ["Mg", 0.5792, 0.5744, 0.8158], ["O", 0.2851, 0.9585, 0.2279], ["O", 0.449, 0.951, 0.6308], ["O", 0.7586, 0.0084, 0.2744], ["Mg", 0.6988, 0.894, 0.387], ["O", 0.8126, 0.6392, 0.8035], ["O", 0.8558, 0.7879, 0.3891], ["Mg", 0.0928, 0.4969, 0.6156], ["Nb", 0.8948, 0.7155, 0.5323], ["O", 0.4447, 0.3375, 0.5048], ["O", 0.1956, 0.3901, 0.8949], ["O", 0.8548, 0.8355, 0.6308], ["Mg", 0.339, 0.5222, 0.1972], ["Mg", 0.9071, 0.2403, 0.667], ["O", 0.0228, 0.461, 0.4564], ["O", 0.1631, 0.1991, 0.4158], ["O", 0.8776, 0.735, 0.035], ["Mg", 0.1654, 0.8157, 0.5713], ["Mg", 0.6155, 0.0232, 0.6327], ["O", 0.0272, 0.3622, 0.712], ["O", 0.3454, 0.5492, 0.0136], ["Mg", 0.4651, 0.4484, 0.3784], ["O", 0.4161, 0.0794, 0.4092], ["Mg", 0.4909, 0.8556, 0.7678], ["Mg", 0.2608, 0.3498, 0.4442], ["O", 0.595, 0.1288, 0.9345], ["Nb", 0.2955, 0.648, 0.7756], ["Mg", 0.2708, 0.7988, 0.2878], ["O", 0.1722, 0.4572, 0.1565], ["Mg", 0.1682, 0.541, 0.9928], ["O", 0.6041, 0.4656, 0.6711], ["Mg", 0.4636, 0.9422, 0.2215], ["O", 0.9688, 0.5822, 0.2211], ["Mg", 0.5955, 0.5129, 0.0706], ["Mg", 0.2722, 0.1133, 0.3116], ["Nb", 0.8841, 0.3772, 0.4229], ["O", 0.3805, 0.016, 0.8606], ["O", 0.2847, 0.5116, 0.3704], ["O", 0.0806, 0.9988, 0.9578], ["O", 0.2564, 0.1491, 0.6394], ["O", 0.5097, 0.6065, 0.4472], ["O", 0.3586, 0.2693, 0.0337], ["Mg", 0.0179, 0.8603, 0.3394], ["Mg", 0.8084, 0.8652, 0.1879], ["O", 0.5316, 0.4759, 0.223], ["O", 0.5882, 0.7184, 0.7175], ["O", 0.4084, 0.5267, 0.7935], ["Mg", 0.7061, 0.0866, 0.1321], ["Mg", 0.5387, 0.6913, 0.2973], ["O", 0.9829, 0.8978, 0.1737], ["O", 0.6903, 0.7303, 0.2109], ["O", 0.1854, 0.7878, 0.0453], ["Mg", 0.0275, 0.1915, 0.3121], ["Mg", 0.2211, 0.8878, 0.9023], ["O", 0.3835, 0.2994, 0.7862], ["Mg", 0.6349, 0.7854, 0.0541], ["Mg", 0.7558, 0.1293, 0.395], ["Mg", 0.1126, 0.5577, 0.3159], ["O", 0.9318, 0.3277, 0.2697], ["O", 0.6431, 0.9456, 0.7856], ["O", 0.8685, 0.9285, 0.8424], ["O", 0.6918, 0.2629, 0.1253], ["Mg", 0.8985, 0.9917, 0.5605], ["O", 0.0514, 0.9377, 0.4859], ["O", 0.788, 0.1622, 0.7719], ["Mg", 0.4775, 0.0131, 0.0004], ["Mg", 0.8032, 0.3135, 0.0055], ["O", 0.8444, 0.1183, 0.0042], ["Mg", 0.624, 0.3137, 0.5591], ["Mg", 0.1171, 0.1016, 0.5439], ["O", 0.9097, 0.196, 0.444], ["O", 0.5382, 0.3973, 0.9584], ["Nb", 0.7495, 0.0545, 0.8781], ["Mg", 0.2335, 0.2896, 0.1525], ["O", 0.9957, 0.5433, 0.9842], ["O", 0.8051, 0.3518, 0.5764], ["O", 0.6469, 0.2625, 0.3804], ["O", 0.1698, 0.8961, 0.7339], ["O", 0.5191, 0.0953, 0.1585], ["O", 0.2477, 0.4231, 0.6107], ["O", 0.2921, 0.8128, 0.4518], ["O", 0.3486, 0.2808, 0.2812], ["Mg", 0.5353, 0.2464, 0.0585], ["Mg", 0.0259, 0.9838, 0.7858], ["Mg", 0.3029, 0.0055, 0.7115], ["O", 0.2873, 0.6814, 0.6249], ["Mg", 0.4859, 0.1604, 0.8024], ["O", 0.9806, 0.311, 0.0166], ["Nb", 0.3673, 0.3911, 0.9261], ["O", 0.0491, 0.6718, 0.5689], ["O", 0.9937, 0.0927, 0.6631], ["O", 0.1238, 0.1451, 0.1737], ["O", 0.1184, 0.7319, 0.295], ["O", 0.7874, 0.6015, 0.5691], ["Mg", 0.7839, 0.4757, 0.7057], ["Mg", 0.9205, 0.9049, 0.0006], ["O", 0.731, 0.0082, 0.5125], ["Mg", 0.6082, 0.6151, 0.5817], ["Mg", 0.4218, 0.4141, 0.6575], ["Mg", 0.3577, 0.7345, 0.052], ["Mg", 0.9892, 0.4337, 0.1377], ["Mg", 0.0384, 0.7204, 0.1381], ["Mg", 0.1463, 0.9603, 0.1244], ["Mg", 0.0081, 0.3986, 0.8761], ["Nb", 0.8329, 0.5894, 0.9566], ["O", 0.7718, 0.4799, 0.3569]]}, "run_times": ["r²SCAN and HSE06 on the channel's crystal in our DFT code (8 atoms): 120 s on 16 vCPUs (Intel Xeon).", "melt, quench and vibrations of the glass with PET-MAD, 6 runs (125 atoms): 2,268 to 2,381 s each on 4 vCPUs (AMD EPYC).", "r²SCAN relaxation of the glass in our DFT code, 6 runs (125 atoms): 158 to 848 s each on 16 vCPUs (Intel Xeon).", "levels of the glass in our DFT code, once with HSE06 and twice with dielectric-dependent PBE0, 6 runs (125 atoms): 310 to 612 s each on 16 vCPUs (AMD EPYC, Intel Xeon).", "melt and quench of the insulator on the channel with PET-MAD, 10 runs (243 atoms): 955 to 2,153 s each on 16 vCPUs (AMD EPYC, Intel Xeon).", "r²SCAN relaxation of the stack in our DFT code, 10 runs (243 atoms): 120 to 474 s each on 16 vCPUs (AMD EPYC, Intel Xeon)."]}